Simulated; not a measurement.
{"formula": "Ag(C4H4N2)(NO2)", "space_group": "C2/c", "property": "relaxed structure and formation energy", "method": {"name": "r²SCAN+rVV10", "program": "dft", "known_error": "On molecular and organic crystals with hydrogen in our tests, none with a Hubbard U, it put 14 formation energies 0.1 eV per atom below their measured enthalpies, and made volumes 5% too small, on average. Its competing phases and elements may have used one too. Put on one zero, their energies agreed within 0.13 meV per atom in nine of ten, but about one magnetic run in fifty ended in another state."}, "notes": ["The hull is built from a list of measured and predicted phases of these elements, in the same method. Most of those were relaxed by a learned potential and then loosely by DFT, which in a few left the potential's cell as it was.", "In our tests the cohesive energies of 22 transition metals missed by 0.4 eV per atom on average, and a compound carries its elements' errors in proportion.", "The formation energy leaves out zero-point energy, which matters with so much hydrogen.", "An organic compound can lie far above the hull and still keep, since its bonds change only over high barriers.", "A label such as C1 counts that element's sites, in the structure's order.", "The formation energy is relative to fcc Ag, graphite, O₂ molecules, N₂ molecules and H₂ molecules.", "Another structure of this formula may hold other molecules, as an isomer does, and then isn't a form of the same compound.", "r²SCAN+rVV10 puts Cu's and Ag's filled d levels too high, so such a compound's gap is typically 0.6 to 1.1 eV too narrow, and can close."], "caution": "Some of these results are doubtful; see the notes after them.", "structure": {"cell": {"a": 12.072, "b": 7.891, "c": 6.026, "beta": 96.54}, "sites": [["Ag", "4e", 0, 0.035, 0.25], ["C", "8f", 0.1676, 0.335, 0.3814], ["C", "8f", 0.242, 0.0815, 0.5049], ["O", "8f", 0.0736, 0.2503, 0.8648], ["N", "4e", 0, 0.6651, 0.25], ["N", "8f", 0.1598, 0.1663, 0.3865], ["H", "8f", 0.101, 0.4051, 0.2865], ["H", "8f", 0.2359, 0.0554, 0.0088]], "relaxed_in": "r²SCAN+rVV10", "before_relaxation": {"source": "a measured one from the Crystallography Open Database", "space_group": "C2/c", "cell": {"a": 12.378, "b": 7.934, "c": 6.322, "beta": 99.07}, "sites": [["Ag", "4e", 0, 0.0376, 0.25], ["C", "8f", 0.1676, 0.3358, 0.389], ["C", "8f", 0.2412, 0.0811, 0.506], ["O", "8f", 0.0718, 0.2464, 0.8643], ["N", "4e", 0, 0.668, 0.25], ["N", "8f", 0.1585, 0.168, 0.3941], ["H", "8f", 0.107, 0.4033, 0.3056], ["H", "8f", 0.2371, 0.0444, 0.0125]]}}, "values": {"formation_energy_eV_per_atom": -0.025, "energy_above_hull_meV_per_atom": 469, "cohesive_energy_eV_per_atom": 4.56, "band_gap_eV": 1.69, "gap_is_direct": true, "least_direct_gap_eV": 1.69, "density_g_per_cm3": 2.72, "volume_Å3_per_atom": 10.18, "magnetic_order": "none", "dimensions_of_bonding": 3, "is_polar": false, "nearest_neighbours_Å": {"C–H": 1.08, "O–N": 1.25, "C–N": 1.33, "Ag–N": 2.26}, "neighbours": {"Ag": "2 N at 2.26 Å (125° apart), 2 O at 2.49 Å and 2 Ag at 3.06 Å [AgN₂O₂, with angles of 51, 93, 125 and 141°; 1 more N at 2.92 Å]", "C1 and C2": "1 H at 1.08 Å, 1 N at 1.33 to 1.34 Å and 1 C at 1.39 Å (N–C–C 121°)", "O": "1 N at 1.25 Å and 1 Ag at 2.49 Å (N–O–Ag 97°)", "N1": "2 O at 1.25 Å (116° apart)", "N2": "2 C at 1.33 and 1.34 Å (117° apart) and 1 Ag at 2.26 Å", "H1 and H2": "1 C at 1.08 Å"}, "lowest_mixture_of_other_formulas": [{"formula": "NH4HCO3", "space_group": "Pccn", "share_of_atoms": 0.357, "formation_energy_eV_per_atom": -0.965, "structure_is_from": "the Materials Project"}, {"formula": "C", "share_of_atoms": 0.232}, {"formula": "NH4CH2O2N", "space_group": "Ibam", "share_of_atoms": 0.196, "formation_energy_eV_per_atom": -0.731, "structure_is_from": "the Materials Project"}, {"formula": "N2", "space_group": "P4_2/mnm", "share_of_atoms": 0.143, "formation_energy_eV_per_atom": -0.047, "structure_is_from": "the Materials Project"}, {"formula": "Ag", "share_of_atoms": 0.071}], "energy_above_that_mixture_meV_per_atom": 469}, "measured": ["Measured at 220 K: a = 12.378 Å, b = 7.934 Å, c = 6.322 Å and β = 99.07° (New Journal of Chemistry, 1999; COD 7051391). The relaxed volume is 7.0% smaller. In the measured cell, the relaxed fractional coordinates put every atom but H within 0.06 Å of its measured place, and every H within 0.14 Å. A measured place of H is often rough, above all where it was found with X-rays, which hardly see H and put it too near the atom that it is bonded to.", "Measured: volume 10.95 Å³/atom (220 K, diffraction)."], "notes_on_the_results": {"notes": ["DFT reaches this structure both by itself and after a learned potential has taken the relaxation's first steps. No distortion of lower symmetry was looked for, except any that an order of spins or orbitals brings, so the crystal may be unstable against one.", "Its volume ends 7% smaller than in the measured structure from which it began.", "Another structure of this formula, a measured one (COD 7201960) in space group Pca2_1, lies 219 meV per atom below the crystal. That structure has a formation energy of −0.244 eV per atom and 10.1 Å³ per atom, and is listed with 56 atoms in its primitive cell. On its own mesh of k-points, that structure's gap is 3.9 eV in r²SCAN+rVV10.", "No moments survive from a start with parallel spins.", "The band gap is direct, at the zone-boundary point k = (1, 0, 0). Here k is in the reciprocal axes of the conventional cell."]}, "run_times": {"relaxation_and_ground_state": ["r²SCAN+rVV10 single point, 3 runs (28 atoms): from 8 s to 12 s (both of those: 30 k-points, spin-polarised) on 16 vCPUs, summing to 28 s.", "r²SCAN+rVV10 relaxation, 2 runs (28 atoms): 17 s (24 k-points, 9 steps) and 22 s (30 k-points, 12 steps) on 16 vCPUs (AMD EPYC).", "r²SCAN+rVV10 single point with band energies (28 atoms, 32 k-points, bands at 79 k-points): 13 s on 16 vCPUs (AMD EPYC).", "r²SCAN+rVV10 single point with band energies (28 atoms, 32 k-points, bands at 5 k-points): 10 s on 4 vCPUs (AMD EPYC).", "Together these used 22 vCPU-minutes."]}}